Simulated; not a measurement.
{"formula": "Cd2ZnSe2S", "space_group": "Cmc2_1", "property": "point defect", "of": {"defect": "S on Se's site"}, "method": {"name": "HSE06 supercell at one k-point, with the atoms held where r²SCAN+rVV10 left them after a search in PBEsol, and corrected for its size", "program": "VASP 6.6.1, with our DFT code for the band gap and the permittivities, and pydefect 0.10.1 for the correction"}, "notes": ["Charges from +2 to −2 were calculated, in a supercell of 48 atoms whose images lie 9.8 Å apart. There, at one mean-value k-point, away from Γ, VASP relaxed 17 defect structures with PBEsol, and then, with r²SCAN+rVV10, the best at each charge that the defect held. A relaxation stops, often at its first step in the second functional, once it is predicted to gain under 4 meV more in the first or 8 meV in the second, and that gain is counted. One that runs out of steps may have up to 50 meV left. The size correction (after Kumagai and Oba) uses a static permittivity of 9.2 to 9.8 by axis.", "VASP then ran HSE06 on one of the defect's structures and on the perfect cell, with the atoms held. Those are the states that were stable in r²SCAN or might become so, and the hybrid hasn't tested any other charge. The valence-band top is the perfect cell's highest level, moved by r²SCAN's step from its k-point to the true top, and the gap of 2.0 eV is HSE06's by our DFT code.", "An electron that might trap itself beside it wasn't sought. Only the nearest neighbours are listed, so longer bonds may be left out.", "The remaining notes are on the crystal's structure and ground state.", "The gap in r²SCAN+rVV10 is typically 20 to 30% too narrow, by our tests."], "structure": {"cell": {"a": 12.505, "b": 7.166, "c": 6.708}, "sites": [["Cd", "8b", 0.1588, 0.1754, 0], ["Zn", "4a", 0, 0.3515, 0.4833], ["Se", "8b", 0.1557, 0.1793, 0.6059], ["S", "4a", 0, 0.3563, 0.1348]], "relaxed_in": "r²SCAN+rVV10", "starting_structure": "a calculated one from the Alexandria database"}, "values": {"host_band_gap_eV": 2.03, "stable_charges": [0], "transition_levels": []}, "ground_state": {"method": "r²SCAN+rVV10", "program": "our DFT code", "energy_above_hull_meV_per_atom": 22, "magnetic_order": "none"}, "notes_on_the_results": {"notes": ["The defect is neutral at every Fermi level, with no level found in the gap. No positive state was found to be stable in the gap. No negative state was found to be stable in the gap.", "Counting from the valence-band top, the study from r²SCAN+rVV10's energies, in the same gap, has no level in the gap.", "At a charge of 0, it has 1 Zn at 2.34 Å and 3 Cd at 2.56 Å, where Se had 1 Zn at 2.45 Å and 3 Cd at 2.64 Å."], "on_the_method": {"known_error": "This sort of defect wasn't checked systematically, but donors' levels deeper than 0.1 eV were 0.3 eV from measured ones on average, and anion vacancies' 0.5 eV."}}, "run_times": {"this_property": ["Our DFT code, r²SCAN single point, 2 runs (12 atoms): 9 s (36 k-points) and 20 s (128 k-points) on 4 vCPUs (AMD EPYC).", "Our DFT code, r²SCAN single point with band energies, 3 runs (12 atoms, 36 k-points): from 10 s (bands at 4 k-points) to 27 s (bands at 57 k-points) on 4 vCPUs (AMD EPYC), summing to 47 s.", "Our DFT code, HSE06 single point (12 atoms, 36 k-points): 69 s on 16 vCPUs (AMD EPYC).", "Our DFT code, r²SCAN single point with band energies (12 atoms, 64 k-points, bands at 4 k-points): 20 s on 4 vCPUs (AMD EPYC).", "Our DFT code, r²SCAN DFPT Γ-point phonons, permittivity and Born charges with their ground state (12 atoms, 72 k-points, 6×6×6 k-mesh for the density and further k-points of its own for the field's response): 2.7 min on 16 vCPUs (AMD EPYC).", "pydefect, finite-size charge corrections, 14 runs: 2 to 3 s each on 4 vCPUs, summing to 32 s.", "Its runs, timed or not, include those on the perfect crystal, and the semilocal search for the defect's structures."]}}